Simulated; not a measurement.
{"formula": "TmRh4B4", "space_group": "Ccce", "property": "relaxed structure and formation energy", "method": {"name": "r²SCAN", "program": "our DFT code", "known_error": "On compounds of trivalent lanthanides with 4f in the core in our tests, it missed measured volumes by 1.5% and five formation enthalpies by 0.1 eV per atom on average. Its competing phases and elements may have used any of our builds. Put on one zero, their energies agreed within 0.13 meV per atom in nine of ten, but about one magnetic run in fifty ended in another state."}, "notes": ["A learned potential took the relaxation's first steps, and DFT finished it. No distortion of lower symmetry was looked for, except any that an order of spins or orbitals brings, so the crystal may be unstable against one.", "The hull is built from a list of measured and predicted phases of these elements, in the same method. Most of those were relaxed by a learned potential and then loosely by DFT, which in a few left the potential's cell as it was.", "The states at the Fermi level are averaged over about 0.1 eV.", "A label such as Tm1 counts that element's sites, in the structure's order.", "Tm is calculated as trivalent, with its 4f electrons held in the core, so their moment and levels are left out. Its PAW file is pslibrary's, regenerated with an added f projector that was set by agreement with VASP.", "Holding 4f in the core leaves false steps in formation energy from one lanthanide to the next. The energy above the hull mostly cancels these steps. A frozen 4f shell overstates the lanthanides' contraction."], "structure": {"origin_choice": 2, "cell": {"a": 7.456, "b": 22.235, "c": 7.468}, "sites": [["Tm", "4a", 0, 0.25, 0.25], ["Tm", "8f", 0, 0.5827, 0.25], ["Rh", "16i", 0.1165, 0.0414, 0.0948], ["Rh", "16i", 0.1483, 0.2064, 0.6286], ["Rh", "16i", 0.1534, 0.1244, 0.3659], ["B", "16i", 0.1386, 0.1397, 0.0803], ["B", "16i", 0.1461, 0.1973, 0.917], ["B", "16i", 0.1689, 0.0288, 0.3885]], "relaxed_in": "r²SCAN", "before_relaxation": {"source": "a calculated one from the Materials Project", "space_group": "Ccce", "origin_choice": 2, "cell": {"a": 7.522, "b": 22.354, "c": 7.521}, "sites": [["Tm", "4a", 0, 0.25, 0.25], ["Tm", "8f", 0, 0.5838, 0.25], ["Rh", "16i", 0.1157, 0.0411, 0.0952], ["Rh", "16i", 0.1513, 0.2078, 0.6239], ["Rh", "16i", 0.1539, 0.1251, 0.3628], ["B", "16i", 0.135, 0.1394, 0.0757], ["B", "16i", 0.1432, 0.1958, 0.9134], ["B", "16i", 0.1706, 0.0287, 0.3887]]}}, "values": {"formation_energy_eV_per_atom": -0.648, "energy_above_hull_meV_per_atom": 15, "band_gap_eV": 0.0, "states_at_fermi_level_per_eV_per_atom": 0.4, "unenhanced_sommerfeld_coefficient_mJ_per_K2_per_mol_of_atoms": 0.95, "density_g_per_cm3": 10.04, "volume_Å3_per_atom": 11.46, "magnetic_order_without_4f_moments": "none", "dimensions_of_bonding": 3, "is_polar": false, "nearest_neighbours_Å": {"B–B": 1.76, "Rh–B": 2.14, "Tm–Rh": 2.87}, "neighbours": {"Tm1 and Tm2": "12 Rh at 2.87 to 3.22 Å and 12 B at 2.93 to 3.24 Å", "Rh1, Rh2 and Rh3": "5 B at 2.14 to 2.25 Å, 6 Rh at 2.66 to 3.12 Å and 3 Tm at 2.87 to 3.22 Å", "B1, B2 and B3": "1 B at 1.76 to 1.77 Å, 5 Rh at 2.14 to 2.25 Å and 3 Tm at 2.93 to 3.24 Å"}, "lowest_mixture_of_other_formulas": [{"formula": "Tm2Rh9B6", "space_group": "P6/mmm", "share_of_atoms": 0.63, "formation_energy_eV_per_atom": -0.703, "structure_is_from": "the Materials Project"}, {"formula": "TmRhB4", "space_group": "Pbam", "share_of_atoms": 0.222, "formation_energy_eV_per_atom": -0.705, "structure_is_from": "the Materials Project"}, {"formula": "RhB", "space_group": "P6_3/mmc", "share_of_atoms": 0.148, "formation_energy_eV_per_atom": -0.435, "structure_is_from": "the Materials Project"}], "energy_above_that_mixture_meV_per_atom": 15}, "measured": ["The measured superconducting critical temperature is 5.4 K (quoted by Buzea and Yamashita, arXiv:cond-mat/0108265, 2001).", "Measured: band gap 0 eV (orthorhombic LuRh4B4 type, a metal, no gap)."], "notes_on_the_results": {"notes": ["The formation energy is relative to hcp Tm (taken without spin, though weak 5d moments would lower that metal by about 25 meV per atom in r²SCAN with 4f frozen), fcc Rh and α-rhombohedral B.", "Another structure of this formula, one from the Materials Project in space group P4_2/nmc, lies 1 meV per atom above the crystal, which counts as a tie, and has nearly the same volume.", "The relaxed crystal is itself among the listed phases, one from the Materials Project, and the Materials Project or the COD lists a sample in its space group.", "No lower state came from starting with parallel spins."]}, "run_times": {"relaxation_and_ground_state": ["The learned potential PET-OMat, first guess at the structure, which DFT may not use (54 atoms): 13 s on 4 vCPUs (AMD EPYC).", "Our DFT code, r²SCAN single point, 5 runs (54 atoms): from 18 s (75 k-points, spin-polarised, light settings) to 94 s (200 k-points) on 16 vCPUs, summing to 3.1 min.", "Our DFT code, r²SCAN relaxation (54 atoms, 75 k-points, 6 steps): 39 s on 16 vCPUs (Intel Xeon).", "Our DFT code, r²SCAN single point with band energies (54 atoms, 72 k-points, bands at 92 k-points): 2.2 min on 16 vCPUs (Intel Xeon).", "Together these used 96 vCPU-minutes."]}}